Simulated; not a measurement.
{"formula": "NaLi3Np2Se6", "space_group": "C2/m", "property": "refractive index and optical absorption", "method": {"name": "r²SCAN by independent particles, moved to HSE06's gap, without excitons, local fields, phonons or spin–orbit coupling", "program": "dft", "known_error": "We have no test on magnets, and in our tests on 54 other crystals with direct gaps over 1.2 eV, it missed the refractive index measured below the gap by 3% on average."}, "notes": ["In a magnet one shift for all transitions is crude, and those within an ion's own shell, which colour many such crystals, are missing. With Np, spin–orbit coupling could lower the edge by anything from almost nothing to about 1.2 eV, and no value from this spectrum is corrected for that. If p, d or f levels of Np form a band edge, spin–orbit coupling mixes them, which can brighten a weak or forbidden transition, though not one that parity forbids, and can shrink the spread between polarisations. r²SCAN misplaces the f levels of Np, so the transitions from or to them are unreliable.", "Spin–orbit coupling, which is left out, splits a partly filled f shell, and may change the gap and this spectrum markedly.", "The onsets share the error of HSE06's gap. We have no test on such magnets, and in our tests on four magnetic dioxides of actinides HSE06 missed the measured gap by 0.3 eV on average.", "The remaining notes are on the crystal's structure and ground state.", "A partly filled 5f shell has several states in r²SCAN, and a calculation can end in one that is up to 0.1 eV per atom above the lowest, with another gap and another ranking of the magnetic orders.", "The ground state's moments on neptunium are the spins alone, without the orbital moments that spin–orbit coupling brings. The real moments on neptunium, and their order, may be quite different, or they may vanish.", "r²SCAN puts the filled 5f levels of neptunium too high and the empty ones too low, so the real gap may be much wider than r²SCAN's.", "r²SCAN can choose the wrong magnetic order, or give one to a crystal that really has none."], "values": {"refractive_index_at_long_wavelengths": 2.57, "electronic_permittivity": 6.6, "refractive_index_at_589_nm": 2.99, "refractive_index_at_589_nm_by_polarisation": {"at 14° from c": 2.75, "at 15° from b": 2.87, "nearly perpendicular to the bc plane": 3.31}, "birefringence_at_long_wavelengths": 0.258, "birefringence_at_589_nm": 0.562, "abbe_number": null, "onset_of_direct_absorption_at_1_per_μm_eV": 1.63, "onset_above_band_gap_eV": 0.04, "onset_of_direct_absorption_at_10_per_μm_eV": 2.43, "direct_absorption_at_589_nm_per_μm": 6.3, "efficiency_of_an_ideal_solar_cell_0.5_μm_thick_by_direct_absorption_percent": 27.7}, "structure": {"cell": {"a": 17.215, "b": 4.126, "c": 8.167, "beta": 102.09}, "sites": [["Na", "2a", 0, 0, 0], ["Li", "2c", 0, 0, 0.5], ["Li", "4i", 0.3399, 0, 0.1587], ["Np", "4i", 0.3403, 0, 0.6776], ["Se", "4i", 0.1688, 0, 0.5751], ["Se", "4i", 0.1747, 0, 0.0925], ["Se", "4i", 0.4994, 0, 0.7352]], "relaxed_in": "r²SCAN", "starting_structure": "a calculated one from the Alexandria database"}, "ground_state": {"method": "r²SCAN", "program": "dft", "energy_above_hull_meV_per_atom": 36, "magnetic_order": "antiferromagnetic"}, "notes_on_the_results": {"notes": ["Every transition is moved up by 0.80 eV, which makes the least direct gap 1.60 eV, as in HSE06. That is also its band gap, to within 0.02 eV.", "The transition across r²SCAN's least direct gap is forbidden or nearly so: its Kane energy 2|p|²/m is under 0.01 eV. The first transition at that point whose mean Kane energy is 1 eV or more lies 2.51 eV higher.", "Some polarisation reaches 1 per μm at 1.61 eV, and at 1.87 eV all of them do, a spread of 0.26 eV. The first polarisation lies at 42° from c and the last at 34° from a, 71° apart.", "Up to 9 eV, the mean ε₂, smoothed by 0.1 eV, has peaks of 5.7 at 5.4 eV and 8.3 at 7.9 eV.", "Light of 589 nm lies above the direct gap, so the index there is the real part of a complex one, which we haven't tested and which can change fast with the wavelength. The mean index doesn't rise from 656 nm to 486, where it is 2.96 and 2.92, so it has no Abbe number.", "Sunlight (AM1.5G) offers 26.1 mA/cm² above the band gap of 1.58 eV, of which a film 500 nm thick on a mirror, with no reflection at its front, absorbs 23.5. With only the radiative loss of a perfect absorber with that gap, a film's efficiency would be 27.7%."]}, "run_times": {"this_property": ["HSE06 single point with band energies, 2 runs (24 atoms, 18 k-points, bands at 7 k-points, spin-polarised): 22 to 23 min each on 32 vCPUs (Intel Xeon).", "PBEsol+U single point, 2 runs (24 atoms, 6 k-points, spin-polarised): 63 s to 8.9 min each on 4 vCPUs (Intel Xeon).", "PBEsol+U search for the lowest filling of the orbitals (24 atoms, 6 k-points, spin-polarised, light settings): 17 min on 4 vCPUs (Intel Xeon).", "r²SCAN single point with independent-particle optics, with its SCF unconverged (24 atoms, 75 k-points, 153 empty bands, spin-polarised): 6.1 min on 16 vCPUs (Intel Xeon).", "r²SCAN single point with independent-particle optics (24 atoms, 75 k-points, 153 empty bands, k·p interpolation between the k-points, spin-polarised): 39 min on 32 vCPUs (Intel Xeon).", "r²SCAN single point with independent-particle optics (24 atoms, 75 k-points, 1 k-point for the optics, 83 empty bands, spin-polarised): 27 min on 16 vCPUs (Intel Xeon).", "Together these used 56 vCPU-hours."]}}